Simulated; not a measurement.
{"formula": "Mg2Rh5CuSi2", "space_group": "P4/mbm", "property": "electric field gradients and quadrupole couplings", "method": {"name": "r²SCAN", "program": "dft", "known_error": "In our tests on 74 crystals, 83 quadrupole couplings of various elements lay typically 10% from the measured ones, and within 25% four times in five, though small ones can be far off."}, "notes": ["The gradients are for atoms at rest. Vzz is the tensor's principal value of largest size. A coupling is the size of eQVzz/h, for the isotope's tabulated quadrupole moment Q (Stone, IAEA, INDC(NDS)-0833, 2021). A site's number counts its element's sites in the structure's order."], "caution": "Some of these results are doubtful; see the notes after them.", "structure": {"cell": {"a": 9.558, "c": 3.136}, "sites": [["Mg", "4g", 0.1706, 0.6706, 0], ["Rh", "2c", 0, 0.5, 0.5], ["Rh", "8j", 0.0713, 0.2021, 0.5], ["Cu", "2a", 0, 0, 0], ["Si", "4g", 0.3671, 0.8671, 0]], "relaxed_in": "r²SCAN", "starting_structure": "a calculated one from the Alexandria database"}, "values": {"sites": {"Mg": {"Vzz_1e21_V_per_m2": -0.73, "asymmetry": 0.77, "isotope": "25Mg", "quadrupole_coupling_size_MHz": 3.51, "highest_NQR_line_MHz": 0.966}, "Rh1": {"Vzz_1e21_V_per_m2": 6.3, "asymmetry": 0.21}, "Rh2": {"Vzz_1e21_V_per_m2": -2.69, "asymmetry": 0.83}, "Cu": {"Vzz_1e21_V_per_m2": 0.38, "asymmetry": 0.0, "Vzz_axis": "along c", "isotope": "63Cu", "quadrupole_coupling_size_MHz": 2.04, "highest_NQR_line_MHz": 1.02}, "Si": {"Vzz_1e21_V_per_m2": 1.63, "asymmetry": 0.55}}}, "ground_state": {"method": "r²SCAN", "program": "dft", "energy_above_hull_meV_per_atom": 67, "magnetic_order": "none"}, "notes_on_the_results": {"notes": ["At Cu, a coarser mesh of k-points changes the gradient by 10%.", "By Löwdin's projections, Cu's d orbitals hold 9.74 electrons, and dxy + dx²−y² − (dxz + dyz)/2 − dz² is +0.02, with z along the axis of Vzz. These counts move charge from anions to cations, so they compare only between sites with like neighbours, and to about 0.03 electron. A positive imbalance makes Vzz more positive, but uneven p orbitals, which aren't counted, often outweigh it.", "At Mg, Rh1, Rh2 and Si, a coarser mesh of k-points may change the gradient by up to a quarter, or by 0.04 × 10²¹ V/m² where it is small.", "Where the asymmetry is near 1, Vzz's sign and axis say little."]}, "run_times": {"this_property": ["r²SCAN single point with electric field gradients, 2 runs (20 atoms): 13 s (324 k-points) and 29 s (640 k-points) on 16 vCPUs.", "r²SCAN single point (20 atoms, 324 k-points): 22 s on 16 vCPUs (Intel Xeon).", "Together these used 17 vCPU-minutes."]}}